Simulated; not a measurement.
{"formula": "BaSr2H6", "space_group": "Immm", "property": "relaxed structure and formation energy", "method": {"name": "r²SCAN", "program": "dft", "known_error": "On compounds other than oxides and halides in our tests, it missed measured formation enthalpies by 0.06 eV per atom and volumes by 1.6% on average. Its competing phases and elements may have used any of our builds. Put on one zero, their energies agreed within 0.13 meV per atom in nine of ten, but about one magnetic run in fifty ended in another state."}, "notes": ["A learned potential took the relaxation's first steps, and DFT finished it. No distortion of lower symmetry was looked for, except any that an order of spins or orbitals brings, so the crystal may be unstable against one.", "The hull is built from a list of measured and predicted phases of these elements, in the same method. Most of those were relaxed by a learned potential and then loosely by DFT, which in a few left the potential's cell as it was.", "The formation energy leaves out zero-point energy, which matters with so much hydrogen.", "A label such as H1 counts that element's sites, in the structure's order.", "The formation energy is relative to bcc Ba, fcc Sr (ferromagnetic in r²SCAN, unlike the real metal; the moments lower that metal by about 8 meV per Sr atom) and H₂ molecules.", "The gap in r²SCAN is typically 20 to 30% too narrow, by our tests."], "values": {"formation_energy_eV_per_atom": -0.611, "energy_above_hull_meV_per_atom": 43, "cohesive_energy_eV_per_atom": 2.79, "band_gap_eV": 1.37, "gap_is_direct": false, "least_direct_gap_eV": 2.09, "density_g_per_cm3": 3.24, "volume_Å3_per_atom": 18.15, "magnetic_order": "none", "dimensions_of_bonding": 3, "is_polar": false, "nearest_neighbours_Å": {"Sr–H": 2.55, "Ba–H": 2.67}, "neighbours": {"Ba": "8 H (4 at 2.67 and 4 at 2.69 Å) [BaH₈ cube]", "Sr": "8 H (2 at 2.55, 2 at 2.56 and 4 at 2.58 Å) [SrH₈ cube]", "H1": "2 Sr at 2.56 Å and 2 Ba at 2.67 Å", "H2": "3 Sr (1 at 2.55 and 2 at 2.58 Å) and 1 Ba at 2.69 Å"}, "lowest_mixture_of_other_formulas": [{"formula": "SrH2", "space_group": "Pnma", "share_of_atoms": 0.667, "formation_energy_eV_per_atom": -0.661, "structure_is_from": "the Materials Project"}, {"formula": "BaH2", "space_group": "Pnma", "share_of_atoms": 0.333, "formation_energy_eV_per_atom": -0.637, "structure_is_from": "the Materials Project"}], "energy_above_that_mixture_meV_per_atom": 43}, "structure": {"cell": {"a": 4.251, "b": 6.04, "c": 12.721}, "sites": [["Ba", "2a", 0, 0, 0], ["Sr", "4i", 0, 0, 0.3315], ["H", "4h", 0, 0.2328, 0.5], ["H", "8l", 0, 0.2584, 0.1727]], "relaxed_in": "r²SCAN", "before_relaxation": {"source": "a calculated one from the Alexandria database", "space_group": "Immm", "cell": {"a": 4.235, "b": 6.018, "c": 12.68}, "sites": [["Ba", "2a", 0, 0, 0], ["Sr", "4i", 0, 0, 0.3314], ["H", "4h", 0, 0.2319, 0.5], ["H", "8l", 0, 0.259, 0.1729]]}}, "notes_on_the_results": {"notes": ["Through its 8 H, Ba shares edges with 2 Ba and 10 Sr. Through its 8 H, Sr shares edges with 5 Ba and 7 Sr.", "Learned potentials relaxed some other structures of this formula and put them higher, and DFT didn't calculate them. The nearest is in space group P-3m1, and is estimated to lie about 135 meV per atom higher.", "The relaxed crystal is itself among the listed phases, one from Alexandria.", "No moments survive from a start with parallel spins.", "The band gap is indirect, from Γ to the zone-boundary point k = (0.5, 0, 0.5). The least direct gap lies at a point near k = (0, 0, 0.33). Here k is in the reciprocal axes of the conventional cell."]}, "run_times": {"relaxation_and_ground_state": ["The learned potential PET-MAD, first guess at the structure, which DFT may not use (9 atoms): 14 s on 4 vCPUs (AMD EPYC).", "r²SCAN single point, 2 runs (9 atoms): 9 s (72 k-points, spin-polarised) and 11 s (240 k-points) on 4 vCPUs (Intel Xeon).", "r²SCAN relaxation (9 atoms, 72 k-points, 5 steps): 13 s on 4 vCPUs (Intel Xeon).", "r²SCAN single point with band energies, 4 runs (9 atoms, 72 k-points): from 7 s (bands at 8 k-points) to 9 s (bands at 78 k-points) on 4 vCPUs (Intel Xeon), summing to 31 s.", "Together these used 5.2 vCPU-minutes."]}}